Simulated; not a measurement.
{"subject": "Diffusion of one Cu adatom on bare TiN(111), ending in Ti", "series": ["Adatoms on bare TiN(111), ending in Ti, in which the adatom changes", "Cu adatoms on bare faces of compounds and semiconductors, in which the substrate changes"], "substrate": "The cell has Ti₄₈N₃₆O₁₂ and one adatom, in 10.35 × 10.35 Å at 120°, and is 23.7 Å high. The slab was cut from the bulk crystal, with 7 atomic layers, of which 4 are Ti. The lowest 3 are held at the bulk's places. A held layer of O covers its back. Its lattice constants are r²SCAN+rVV10's. This slab's lowest state is magnetic in r²SCAN+rVV10, and more weakly so in RPBE, which wasn't checked against a measurement. In rev-vdW-DF2 the slab's moments of over 0.3 μB are all parallel. The clean slab was relaxed in each semilocal method, also from one random shake, which found nothing lower by over 0.02 eV.", "method": {"rev-vdW-DF2": "Plane-wave PAW in the DFT code, with a cutoff of 510 eV (the middle of a smooth one), 3 × 3 k-points centred on Γ, Gaussian smearing of 0.15 eV extrapolated to zero, and a dipole correction. Spin is collinear, with a free moment. Each site and saddle is converged to 0.03 eV/Å on DFT's own forces, and each saddle's DFT curvature along its path is negative or nearly zero, unless a doubt says otherwise. Forces had an SCF tolerance of 1e-6 eV an atom, which is looser than the default. Each energy had the default, and the program's search for lower electronic states. In a magnetic slab that search keeps the order of the slab's moments.", "r²SCAN+rVV10": "Converged in the same way in the same cell, with a cutoff of 570 eV. Its points began at rev-vdW-DF2's, and it had no search of its own for other sites or paths.", "RPBE": "Converged in the same way in the same cell, with a cutoff of 510 eV. Its points began at rev-vdW-DF2's, and it had no search of its own for other sites or paths.", "search": "The learned potential PET-MAD-S v1.6.0, corrected to this case's 12 rev-vdW-DF2 points, proposed the structures. From 6 unlike places it found 2 sites and traced 2 paths between sites. Exchange with the surface's atoms isn't covered. Every energy here is DFT's, but which sites a saddle joins, and the stability of each point in other directions, rest on that corrected potential.", "left_out": "The energies have no zero-point or thermal part, and no spin–orbit coupling. The cell is neutral, and the surface has no defects but those named."}, "known_errors": ["Against 87 measured barriers on flat faces, mostly of metals, r²SCAN+rVV10's median error is 26% (0.08 eV), more often too high than too low, which misses our mark of 20%. Between cases that share an adatom or a substrate and differ by over 0.1 eV, it has the right order in 169 of 186 pairs, with a mean error of 47% of the mean difference. The measurements have errors too, and those of different laboratories sometimes differ severalfold. Only 9 of them aren't on metals (Ge(001), Si(001), TiO2(110), graphene), and there the median error is 31% (0.09 eV), or 26% in PBEsol.", "Against 26 measured adsorption energies of metal atoms, nearly all on metals, r²SCAN+rVV10's median error is 26% (0.53 eV; always guessing the measured median gives 15%), and it binds too strongly in 21. That misses our mark of 10%.", "A harder search from other starts, begun on another potential, was made for 19 random cases of this sort (4 slower ones, on the less symmetric faces above all, had not ended, and may do worse). It changed 1 of 18 barriers by over 0.03 eV (+0.12 eV), and 3 more had a value in only one of the searches. Rearranged structures are only met by chance, and it met one over 0.1 eV below the usual search's lowest in 4 of those cases. In one its lowest site was 0.1 eV (3%) lower.", "Thicker or wider slabs of this sort weren't tried with an adatom."], "meanings": "An adsorption energy is from the clean slab and the free atom, and is negative where the atom binds. A barrier for hopping is the highest saddle on the lowest route that was found from the adatom's lowest site to a copy of it, less that site's energy. A structure counts as rearranged, and not as a site, if an atom of the slab has left its place, or if the adatom lies over 2 Å below where it would touch the slab from above (by covalent radii).", "doubts": ["Some of these results are doubtful; see the notes after them."], "energies_eV": {"barrier for hopping, in the easiest direction": {"rev-vdW-DF2": 0.118, "r²SCAN+rVV10": 0.109, "RPBE": 0.097}, "adsorption energy": {"rev-vdW-DF2": -3.582, "r²SCAN+rVV10": -3.817, "RPBE": -3.096}}, "agreement_between_methods": ["The barrier for hopping spans 0.021 eV among these 3 methods, or 19% of their mean size.", "The adsorption energy spans 0.721 eV among these 3 methods, or 21% of their mean size.", "They agree on the sign of each energy that more than one of them gives."], "rates_per_second": {"about": "At 25, 100, 250 and 400 °C, for crossing one copy of that saddle from the site that its barrier counts from, by transition-state theory with no tunnelling or recrossing. Every method takes rev-vdW-DF2's prefactors, which treat the adatom alone, on a held slab, as a quantum harmonic oscillator. The prefactors haven't been checked against measurements, and an error of 0.1 eV in a barrier changes a rate 49-fold at 25 °C and 5.6-fold at 400 °C.", "hopping, in the easiest direction": {"prefactor": "1.7e12, 1.7e12, 1.7e12, 1.7e12 (from vibrations of 2.2, 2.2 and 4.8 THz at the site, and 2.9 and 5.0 THz across the saddle)", "note": "The barrier is under 3 kT from 250 °C in rev-vdW-DF2, r²SCAN+rVV10 and RPBE. The motion is then no longer by separate hops, and the rate is only a scale.", "rev-vdW-DF2": "1.7e10, 4.3e10, 1.2e11, 2.2e11", "r²SCAN+rVV10": "2.4e10, 5.6e10, 1.5e11, 2.5e11", "RPBE": "3.8e10, 8.2e10, 1.9e11, 3.1e11", "fastest_over_slowest": "2.3, 1.9, 1.6, 1.4"}}, "routes_in_rev-vdW-DF2": {"barrier for hopping, in the easiest direction": "Routes of this height span the whole plane. On the corrected potential one of them has 2 moves, of 1.7 and 1.7 Å, and advances by (-2.6, -1.5) Å."}, "sites_and_saddles_in_rev-vdW-DF2": {"lowest site": {"nearest_neighbours_A": "3 Ti at 2.57", "height_over_the_clean_slab's_outermost_atom_A": 1.89, "most_displaced_atom_of_the_slab": "N, by 0.01 Å", "adatom's_Bader_charge_e": -0.66, "adatom's_Hirshfeld_moment_muB_along_the_top_layer's": 0.09, "change_in_the_work_function_eV": -0.17, "atoms_around_the_adatom_A": "Cu 0.00 0.00 0.00; Ti 0.86 -1.50 -1.90; Ti -1.73 0.00 -1.90; Ti 0.86 1.50 -1.90; N 1.73 0.00 -3.01; N -0.86 -1.49 -3.01; N -0.86 1.50 -3.01; Ti 3.44 0.00 -1.88; Ti -1.72 -2.98 -1.88; Ti -1.72 2.98 -1.88"}, "saddle of the hop": {"energy_over_the_lowest_site_eV": 0.118, "nearest_neighbours_A": "2 Ti at 2.48", "height_over_the_clean_slab's_outermost_atom_A": 1.93, "most_displaced_atom_of_the_slab": "Ti, by 0.04 Å", "adatom's_Bader_charge_e": -0.62, "adatom's_Hirshfeld_moment_muB_along_the_top_layer's": 0.09, "change_in_the_work_function_eV": -0.18, "adatom's_rough_share_of_the_motion_along_the_path": 0.98, "atoms_around_the_adatom_A": "Cu 0.00 0.00 0.00; Ti 1.33 -0.69 -1.97; Ti -1.27 0.81 -1.97; Ti -1.24 -2.15 -1.90; N -0.40 -0.69 -3.07; Ti 1.32 2.29 -1.90; N 2.19 0.81 -3.04; N -0.39 2.31 -3.04"}, "other site 1": {"energy_over_the_lowest_site_eV": 0.038, "nearest_neighbours_A": "1 Ti at 2.57, 2 Ti at 2.58", "height_over_the_clean_slab's_outermost_atom_A": 1.91, "most_displaced_atom_of_the_slab": "N, by 0.04 Å", "adatom's_Bader_charge_e": -0.59, "adatom's_Hirshfeld_moment_muB_along_the_top_layer's": 0.09, "change_in_the_work_function_eV": -0.17, "atoms_around_the_adatom_A": "Cu 0.00 0.00 0.00; Ti 1.71 0.00 -1.92; Ti -0.87 1.48 -1.92; Ti -0.87 -1.49 -1.92; N -0.01 0.00 -3.05; Ti 1.71 2.98 -1.90; Ti 1.71 -2.99 -1.90; Ti -3.46 0.00 -1.90"}}, "clean_surface": {"work_function_eV": {"rev-vdW-DF2": 4.71, "r²SCAN+rVV10": 4.57, "RPBE": 4.34}, "top_layer's_d_band_centre_from_the_Fermi_level_eV": {"rev-vdW-DF2": {"Ti": 1.06}}, "largest_Hirshfeld_moment_of_an_atom_muB": {"rev-vdW-DF2": 0.62, "r²SCAN+rVV10": 0.79, "RPBE": 0.7}}, "free_atom": {"moment_muB": {"rev-vdW-DF2": 1.0, "r²SCAN+rVV10": 1.0, "RPBE": 1.0}}, "notes_on_the_results": {"doubts": ["For the lowest site, saddle of the hop and other site 1, the program warned in rev-vdW-DF2 that it couldn't confirm the electronic state as the lowest.", "For the saddle of the hop, the program warned in r²SCAN+rVV10 that it couldn't confirm the electronic state as the lowest.", "For the lowest site and saddle of the hop, the program warned in RPBE that it couldn't confirm the electronic state as the lowest."]}, "run_times": ["r²SCAN+rVV10 relaxation of a clean slab (96 atoms): 1,383 s on 16 vCPUs (AMD EPYC).", "rev-vdW-DF2 relaxation of a clean slab, 2 runs (96 atoms): 55 to 459 s each on 16 vCPUs (AMD EPYC).", "search for sites and paths on the learned potential PET-MAD-S v1.6.0 (97 atoms): 87 s on 8 vCPUs (AMD EPYC).", "rev-vdW-DF2 single points that steer the search in the DFT code, 3 runs (97 atoms): 77 to 142 s each on 16 vCPUs (AMD EPYC).", "search for sites and paths on the learned potential PET-MAD-S v1.6.0, corrected to the DFT points so far, 4 runs (97 atoms): 88 to 204 s each on 8 vCPUs (AMD EPYC).", "rev-vdW-DF2 points that settle a minimum, and its search for lower states, in the DFT code, 2 runs (97 atoms): 710 to 856 s each on 16 vCPUs (AMD EPYC).", "rev-vdW-DF2 points that settle a saddle, and its search for lower states, in the DFT code (97 atoms): 641 s on 16 vCPUs (AMD EPYC).", "rev-vdW-DF2 single point of a clean slab, with the search for lower states, in the DFT code (96 atoms): 538 s on 16 vCPUs (AMD EPYC).", "rev-vdW-DF2 states of a free atom in the DFT code (1 atoms): 20 s on 8 vCPUs (AMD EPYC).", "rev-vdW-DF2 single points for the adatom's vibrations in the DFT code, 2 runs (97 atoms): 316 to 353 s each on 16 vCPUs (AMD EPYC).", "r²SCAN+rVV10 single point of a clean slab, with the search for lower states, in the DFT code (96 atoms): 1,180 s on 16 vCPUs (AMD EPYC).", "r²SCAN+rVV10 states of a free atom in the DFT code (1 atoms): 40 s on 8 vCPUs (AMD EPYC).", "r²SCAN+rVV10 points that settle a minimum, and its search for lower states, in the DFT code, 2 runs (97 atoms): 799 to 872 s each on 32 vCPUs (AMD EPYC).", "r²SCAN+rVV10 points that settle a saddle, and its search for lower states, in the DFT code (97 atoms): 1,008 s on 32 vCPUs (AMD EPYC).", "RPBE relaxation of a clean slab, 2 runs (96 atoms): 45 to 466 s each on 16 vCPUs (AMD EPYC).", "RPBE single point of a clean slab, with the search for lower states, in the DFT code (96 atoms): 516 s on 16 vCPUs (AMD EPYC).", "RPBE states of a free atom in the DFT code (1 atoms): 12 s on 8 vCPUs (AMD EPYC).", "RPBE points that settle a minimum, and its search for lower states, in the DFT code, 2 runs (97 atoms): 666 to 831 s each on 16 vCPUs (AMD EPYC).", "RPBE points that settle a saddle, and its search for lower states, in the DFT code (97 atoms): 661 s on 16 vCPUs (AMD EPYC)."]}